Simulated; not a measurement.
{"material": "amorphous Fe₆₀B₂₈Ni₁₂", "nominal_atomic_percent": {"B": 28.0, "Fe": 60.0, "Ni": 12.0}, "how_its_cells_were_made": "The learned potential PET-OMat-S 1.0 cooled 4 melts of about 100 atoms (starting temperature 2600 K) at 71 to 73 K/ps, with its pressure corrected to DFT's, to 45% of their starting temperature, and then to 300 K in a few ps. VASP, in r²SCAN at one k-point, with collinear spin from a ferromagnetic start, then relaxed each glass's atoms and volume at 0 K. So fast a quench leaves more disorder than a real glass has, and the composition may really crystallise or unmix.", "cell": "Number 1 of 4. One cell's values scatter about the glass's.", "atoms_in_the_cell": {"B": 28, "Fe": 60, "Ni": 12}, "structure": {"method": "A learned potential's quench, relaxed in r²SCAN by VASP.", "cubic_cell_side_angstrom": 9.97, "positions_angstrom": {"B": [[9.31, 6.75, 7.99], [6.29, 7.37, 3.87], [4.66, 0.76, 4.98], [3.72, 9.73, 9.48], [2.1, 8.48, 6.83], [8.52, 4.63, 5.93], [1.46, 7.6, 5.53], [6.03, 7.79, 5.67], [1.75, 5.54, 5.37], [4.6, 5.22, 6.7], [8.22, 3.37, 8.98], [3.5, 3.48, 0.82], [7.93, 8.46, 1.0], [6.01, 4.28, 4.01], [4.89, 3.11, 7.07], [7.71, 1.09, 3.81], [1.53, 0.32, 3.73], [7.21, 5.46, 0.95], [2.25, 7.42, 1.79], [4.55, 9.73, 3.51], [5.37, 4.77, 8.15], [0.99, 0.57, 9.4], [0.05, 2.03, 6.06], [1.8, 4.45, 8.19], [3.4, 1.99, 1.8], [0.19, 3.17, 1.9], [7.4, 2.52, 0.3], [9.52, 6.61, 3.49]], "Fe": [[9.61, 8.39, 6.58], [0.53, 5.48, 1.85], [4.55, 9.21, 6.63], [4.1, 7.53, 0.73], [0.17, 7.97, 1.84], [7.89, 6.9, 2.33], [0.34, 8.75, 4.12], [6.01, 8.64, 2.23], [4.54, 3.56, 2.62], [5.53, 6.98, 7.74], [9.77, 6.27, 5.47], [9.73, 2.2, 9.8], [3.17, 1.36, 3.66], [8.48, 9.55, 2.78], [4.16, 0.08, 1.54], [5.67, 9.11, 9.25], [4.02, 7.51, 3.28], [3.17, 5.47, 1.72], [7.4, 1.01, 8.6], [1.85, 2.86, 5.0], [8.99, 6.64, 0.15], [6.87, 3.77, 2.16], [1.38, 6.4, 7.38], [9.91, 4.29, 3.89], [5.65, 5.9, 2.49], [1.21, 0.38, 5.85], [8.05, 8.32, 8.73], [3.42, 1.66, 6.43], [3.48, 5.66, 8.71], [7.74, 2.97, 4.56], [7.4, 5.35, 8.67], [2.06, 3.45, 2.62], [3.43, 6.89, 6.01], [6.32, 9.52, 4.58], [1.66, 6.72, 3.64], [7.71, 5.47, 4.23], [2.73, 1.57, 9.89], [3.29, 7.93, 8.45], [6.42, 7.15, 0.25], [0.66, 8.35, 8.73], [9.77, 4.76, 8.55], [8.42, 2.82, 7.06], [6.92, 0.44, 0.89], [1.2, 1.16, 1.76], [0.44, 4.11, 6.39], [8.48, 1.97, 2.03], [5.8, 1.56, 3.23], [5.26, 2.19, 0.62], [1.52, 3.89, 0.21], [4.63, 3.15, 5.01], [3.65, 3.32, 8.69], [5.25, 4.81, 0.28], [8.08, 8.0, 4.65], [7.06, 9.17, 6.87], [1.36, 2.38, 7.82], [9.62, 0.53, 7.76], [6.51, 4.29, 6.33], [0.0, 1.7, 3.82], [2.93, 9.1, 4.77], [7.66, 6.61, 6.6]], "Ni": [[2.37, 0.12, 7.99], [8.77, 4.2, 0.78], [2.04, 9.05, 0.51], [1.64, 6.57, 0.02], [6.17, 1.56, 6.23], [9.34, 9.8, 0.37], [4.77, 1.14, 8.34], [3.35, 5.06, 4.21], [5.44, 5.98, 5.05], [8.55, 0.61, 5.52], [2.9, 4.33, 6.53], [6.3, 3.07, 8.54]]}}, "density": {"method": "The volume that VASP's r²SCAN gave after the learned potential's quench.", "known_error": "Against 31 measured amorphous metals it was 3% high on average, and its root-mean-square error in a change was 9%.", "g_per_cm3": 7.3}}